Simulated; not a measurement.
{"formula": "ZrCo3Si2", "space_group": "C2/m", "property": "magnetic moments under pressure", "method": {"name": "r²SCAN, from cells of slightly less and more volume with the shape and atoms relaxed, at 0 K", "program": "dft", "known_error": "In our tests of r²SCAN on three strongly magnetic metals, the net moment's fall with pressure was within 12% of the measured one in two of them, but three times too small in YFe₂, and in 29 crystals whose d ln m/d ln V was 1 or more, another meta-GGA found no magnetic order in half, and typically differed by a factor of two in the rest."}, "notes": ["The remaining notes are on the crystal's structure and ground state.", "r²SCAN puts the magnetic metals Cr, Fe and Co too low in energy beside many of their compounds, so one that has been made can seem unstable, most of all where that element is among its competing phases.", "r²SCAN can give a metal moments that are too large, or that the real one lacks, and can choose the wrong order."], "caution": "The crystal's structure or ground state is in some doubt; see the notes after the results.", "values": {"log_moment_slope_with_log_volume": 10.6, "hydrostatic_bulk_modulus_GPa": 176}, "structure": {"cell": {"a": 14.822, "b": 3.672, "c": 8.925, "beta": 108.1}, "sites": [["Zr", "2a", 0, 0, 0], ["Zr", "4i", 0.1548, 0, 0.6933], ["Co", "2d", 0, 0.5, 0.5], ["Co", "4i", 0.046, 0, 0.3343], ["Co", "4i", 0.2145, 0, 0.3939], ["Co", "4i", 0.3213, 0, 0.0283], ["Co", "4i", 0.3788, 0, 0.8046], ["Si", "4i", 0.2014, 0, 0.1358], ["Si", "4i", 0.3615, 0, 0.548], ["Si", "4i", 0.4644, 0, 0.2236]], "relaxed_in": "r²SCAN", "starting_structure": "a calculated one from the Alexandria database"}, "ground_state": {"method": "r²SCAN", "program": "dft", "energy_above_hull_meV_per_atom": 27, "magnetic_order": "antiferromagnetic"}, "notes_on_the_results": {"notes": ["With 2% less and more volume (steps of 0.02 in ln V), and the shape and atoms relaxed, in the same magnetic order, the pressure changes by +3.73 and −3.32 GPa, which is a bulk modulus of 176 GPa. Each 1% of volume changes a by 0.30%, b by 0.41% and c by 0.30%, and the angles too.", "The integral of the spin density's size, which is 0.35 μB per atom, changes by −22.90% when squeezed and by +19.68% when stretched, so d ln m/d ln V is 10.65.", "The remaining notes are on the crystal's structure and ground state.", "In its magnetic order, a distortion shifts atoms by up to 0.01 Å, which is averaged out in the structure that is given."]}, "run_times": {"this_property": ["r²SCAN relaxation in a fixed cell, 11 runs (36 atoms, 245 k-points, spin-polarised): from 5.7 min (3 steps) to 17 min (5 steps) on 16 vCPUs, summing to 1.7 h."]}}